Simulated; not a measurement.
{"molecule": "Hmmp", "what": "The cross section and rate for the ionisation of 1-methoxy-2-methyl-2-propanol by electrons, with its polarisability, in the gas", "formula": "C5H12O2", "smiles": "COCC(C)(C)O", "about": "Each species is calculated as one molecule in vacuum, in its lowest form found. Molecules are chosen to fill series, and some have never been made.", "method": {"structure": "The lowest form found of the neutral, a singlet, from starts that the learned potential OrbMol-v2 proposed. It was relaxed in ωB97X-D3(BJ), in PySCF.", "cross_section": "The binary-encounter-Bethe (BEB) model of Kim and Rudd (Phys. Rev. A 50, 3954), a formula with no fitted constant, on the binding and kinetic energies of Hartree–Fock orbitals from PySCF 2.15.1. Those are in def2-TZVP. The level with the largest share (95%) of the orbital that ωB97X-D3(BJ)'s ion lacks is moved to ωB97M-V's vertical ionisation energy, as is any that lies above that, and the others keep Hartree–Fock's energies, which are often too deep. The rates depend strongly on those levels, so they're rougher than the peak. It's the total over all the ions that a collision gives, but leaves out excitation followed by autoionisation. Orbitals of like energies are listed together.", "on_G₀W₀'s_levels": "The same sum, on ωB97X-D3(BJ)'s orbitals in that basis, with their binding energies from PySCF's G₀W₀ (density-fitted, by analytic continuation), and with no level moved. Each estimates a band of the photoelectron spectrum, without spin–orbit coupling, though beyond about 20 eV a real band often breaks up into satellites. Levels that DFT puts deeper than 40 eV only keep DFT's energies, and are marked so. A level's make-up is Löwdin's, in the free atoms' orbitals.", "dipole_and_polarisability": "ωB97M-V without its VV10 term, in PySCF, with all electrons in x2c-TZVPPall and diffuse functions. The polarisability is the electronic part alone, from the dipole in small static fields."}, "checks_against_measurements": ["On 13 measured peak cross sections of main-group molecules (etchants, CO2 and halides of Si, Ga, Ge and Sn), BEB on Hartree–Fock's levels is off by a mean of 1.54 Å² (20.6%), and it misses the limits that were set beforehand (20% in values, 50% in their differences, and 85% of those with the right sign). Its mean signed error is -9.8%, and its largest is 3.71 Å². Its differences between related molecules are 38% off, and 10 of the 11 that are clearly not zero have the right sign. On those 13, BEB on G₀W₀'s levels is off by 22.7%, and misses the limits too. On 7 more (alcohols, oxides of nitrogen and C2H2), which are too few to judge, the two are off by 12.5% and 20.6%, or 16.1% and 19.5% with a rough value for SiMe4.", "The rates, and the cross sections away from the peak, aren't checked.", "On 240 measured photoelectron bands up to 20 eV, of 50 small closed-shell molecules with no metal (matched in order), G₀W₀ is off by a mean of 0.24 eV (1.6%) and at most 1.0 eV, which passes the limit of 3% that was set beforehand. On 58 measured first bands of closed shells, many with heavy atoms, G₀W₀ is off by a mean of 0.15 eV (1.3%) and at most 0.5 eV, which passes the limit of 3% that was set beforehand. Radicals' aren't checked.", "On 16 measured polarisabilities (of hydrides, halides, three metallocenes and OsO4), ωB97M-V is off by a mean of 0.31 Å³ (3.6%), which passes the limit of 6% that was set beforehand, as do its trends. Its mean signed error is -2.2%, and its largest is 0.93 Å³. Its differences between related molecules are 11% off, and 23 of the 23 that are clearly not zero have the right sign."], "vertical_ionisation_energy_eV": {"ωB97M-V": 10.0, "PBE0-D3(BJ)": 9.61, "r²SCAN-D4": 9.25, "B2GP-PLYP-D3(BJ)": 10.15, "CCSD(T)": 10.19}, "Hartree–Fock_orbitals_[binding_eV,kinetic_eV,electrons]": [[11.6, 52.0, 2, "moved to the ionisation energy"], [11.8, 52.7, 2], [12.6, 43.9, 2], [13.4, 48.3, 2], [13.9, 39.7, 4], [14.5, 31.9, 4], [15.3, 29.9, 2], [16.0, 35.5, 2], [16.0, 40.8, 2], [17.0, 35.8, 2], [18.0, 41.6, 2], [18.4, 35.0, 2], [18.8, 39.6, 2], [20.9, 42.8, 2], [24.0, 41.5, 2], [25.4, 34.8, 2], [26.2, 40.2, 2], [28.9, 41.4, 2], [36.6, 68.9, 2], [37.8, 66.1, 2], [306.2, 436.0, 10], [559.3, 794.4, 4]], "BEB_cross_section_Å²": {"10 eV": 0.000352, "12 eV": 0.21, "15 eV": 1.11, "20 eV": 4.14, "30 eV": 9.37, "50 eV": 14.3, "70 eV": 15.7, "100 eV": 15.7, "200 eV": 12.9, "500 eV": 7.74, "1000 eV": 4.74}, "its_peak": {"eV": 84, "Å²": 15.8}, "BEB_rate_coefficient_for_Maxwellian_electrons_m³_per_s": {"kT = 2 eV": {"value": 1.8e-16, "with_the_methods'_highest_and_lowest_ionisation_energies": [1.7e-16, 2.4e-16]}, "kT = 3 eV": {"value": 1.8e-15, "with_the_methods'_highest_and_lowest_ionisation_energies": [1.8e-15, 2.1e-15]}, "kT = 5 eV": {"value": 1.5e-14, "with_the_methods'_highest_and_lowest_ionisation_energies": [1.4e-14, 1.6e-14]}, "kT = 10 eV": {"value": 9.1e-14, "with_the_methods'_highest_and_lowest_ionisation_energies": [9e-14, 9.4e-14]}}, "on_G₀W₀'s_levels": {"G₀W₀_levels_[binding_eV,kinetic_eV,electrons,make-up]": [[10.4, 57.4, 4, "68% O 2p"], [11.7, 48.4, 2, "51% C 2p, 30% O 2p"], [12.2, 51.6, 2, "49% O 2p, 25% C 2p"], [12.9, 40.0, 4, "48% C 2p, 26% H 1s"], [13.7, 32.5, 4, "54% C 2p, 34% H 1s"], [14.5, 30.8, 2, "56% C 2p, 33% H 1s"], [14.8, 40.6, 2, "47% C 2p, 28% O 2p"], [14.9, 31.9, 2, "54% C 2p, 30% H 1s"], [15.7, 33.7, 2, "56% C 2p, 22% H 1s"], [16.7, 34.7, 2, "50% C 2p, 26% O 2p"], [16.8, 40.7, 2, "45% C 2p, 31% O 2p"], [17.3, 38.1, 2, "46% C 2p, 31% O 2p"], [19.0, 44.2, 2, "28% O 2p, 24% H 1s"], [21.4, 42.6, 2, "34% C 2s, 32% H 1s"], [22.5, 35.6, 2, "47% C 2s, 31% H 1s"], [23.4, 41.6, 2, "46% C 2s, 25% H 1s"], [25.2, 42.9, 2, "52% C 2s"], [31.2, 68.8, 2, "62% O 2s"], [32.3, 65.9, 2, "57% O 2s"], [280.2, 435.5, 10, "99% C 1s", "DFT's"], [522.8, 793.8, 4, "100% O 1s", "DFT's"]], "BEB_cross_section_Å²": {"12 eV": 0.29, "15 eV": 1.65, "20 eV": 5.34, "30 eV": 11.2, "50 eV": 16.4, "70 eV": 17.7, "100 eV": 17.6, "200 eV": 14.3, "500 eV": 8.51, "1000 eV": 5.19}, "its_peak": {"eV": 80, "Å²": 17.8}, "BEB_rate_coefficient_for_Maxwellian_electrons_m³_per_s": {"kT = 2 eV": 2.5e-16, "kT = 3 eV": 2.5e-15, "kT = 5 eV": 1.9e-14, "kT = 10 eV": 1.1e-13}, "agreement": "Its first level, at 10.34 eV, is 3% above ωB97M-V's vertical ionisation energy. Its peak is 13% above that on Hartree–Fock's levels, and its rate at kT = 3 eV is 34% above theirs."}, "in_ωB97M-V": {"dipole_moment_D": 2.3, "mean_polarisability_Å³": 11.2}, "atoms_in_ωB97X-D3(BJ)_Å": "C 0.000 0.000 0.000; O -1.357 0.082 -0.374; C -2.084 1.026 0.389; C -3.500 1.122 -0.186; C -4.265 2.246 0.506; C -4.237 -0.214 -0.050; O -3.404 1.489 -1.565; H 0.108 -0.317 1.055; H 0.513 0.972 -0.128; H 0.480 -0.747 -0.648; H -1.597 2.019 0.326; H -2.116 0.721 1.454; H -4.376 2.043 1.583; H -3.742 3.205 0.375; H -5.268 2.338 0.063; H -4.357 -0.494 1.009; H -3.680 -1.016 -0.556; H -5.234 -0.133 -0.508; H -2.757 0.891 -1.961", "run_times": ["ωB97X-D3(BJ) relaxations of a neutral species, with its vibrations, and its single points in four functionals and with spin–orbit coupling, and its ions at that structure, its Hartree–Fock orbitals and its dipole in small fields, in PySCF (19 atoms): 535 s on 8 vCPUs (AMD EPYC).", "ωB97X-D3(BJ) single points of a neutral and its cation, with the neutral's Hartree–Fock orbitals and G0W0 levels, in PySCF (19 atoms): 60 s on 8 vCPUs (Intel Xeon)."]}